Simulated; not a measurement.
{"formula": "Sr3In2Cl8", "space_group": "C2/m", "property": "band gap", "method": {"name": "HSE06, without phonons or spin–orbit coupling, but for the values that name the coupling", "program": "dft"}, "notes": ["HSE06's band edges were sought on its k-mesh, at points where the ground state's bands lie at or near their edges, and where its own levels pointed to a narrower gap. So a place that symmetry doesn't fix is usually taken from those bands, and is only rough.", "Coordinates of k are in the reciprocal axes of the conventional cell."], "structure": {"cell": {"a": 15.115, "b": 8.647, "c": 7.4, "beta": 110.14}, "sites": [["Sr", "2a", 0, 0, 0], ["Sr", "4h", 0, 0.2586, 0.5], ["In", "4i", 0.2791, 0, 0.847], ["Cl", "4i", 0.1042, 0, 0.4109], ["Cl", "4i", 0.3851, 0, 0.5607], ["Cl", "8j", 0.1122, 0.23, 0.901]], "relaxed_in": "r²SCAN+rVV10", "starting_structure": "a calculated one from the Alexandria database"}, "values": {"band_gap_eV": 4.39, "gap_type": "indirect", "valence_top_at": "near k = (0.3, 0, 0.28)", "conduction_bottom_at": "zone-boundary point k = (1, 0, 0)", "least_direct_gap_eV": 4.53, "least_direct_gap_at": "zone-boundary point k = (1, 0, 0)", "band_gap_with_spin_orbit_eV": 4.36}, "ground_state": {"method": "r²SCAN+rVV10", "program": "dft", "energy_above_hull_meV_per_atom": 112, "band_gap_eV": 3.84, "magnetic_order": "none"}, "notes_on_the_results": {"notes": ["The gap with spin–orbit coupling is HSE06's, less the 0.03 eV that the coupling takes from the gap in r²SCAN on this structure."], "on_the_method": {"known_error": "In our tests on ten ionic halides to which it gave 4 to 6 eV, HSE06 was 1.1 to 2.6 eV narrower than the measured band gap."}}, "run_times": {"this_property": ["HSE06 single point with band energies (13 atoms, 16 k-points, bands at 5 k-points): 28 s on 16 vCPUs (Intel Xeon).", "r²SCAN single point (13 atoms, 24 k-points): 15 s on 4 vCPUs (Intel Xeon).", "r²SCAN single point (13 atoms, 100 k-points): 9 s on 16 vCPUs (Intel Xeon).", "r²SCAN single point with band energies, 2 runs (13 atoms, 24 k-points): 8 s (bands at 33 k-points) and 16 s (bands at 78 k-points) on 16 vCPUs (Intel Xeon).", "r²SCAN single point with band energies (13 atoms, 24 k-points, bands at 26 k-points): 29 s on 4 vCPUs (Intel Xeon).", "r²SCAN+SOC single point with band energies (13 atoms, 24 k-points, with a search for the band edges over many further k-points): 27 s on 16 vCPUs (Intel Xeon).", "Together these used 26 vCPU-minutes.", "Of these, the runs added for a study of the band edges with spin–orbit coupling (methods run: r²SCAN, r²SCAN+SOC) used 19 vCPU-minutes.", "A calculation may also rest on runs that weren't added for it."]}}